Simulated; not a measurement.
{"formula": "(NF4)(BF4)", "space_group": "Pbcm", "property": "spin–orbit splittings at the band edges", "method": {"name": "r²SCAN with spin–orbit coupling", "program": "dft", "known_error": "In our tests on 11 semiconductors with no atom heavier than tellurium, r²SCAN's split-off energies were typically 5% under the measured ones (in Carrier and Wei, arXiv:cond-mat/0403409), while its gaps are usually too narrow, and its spin splittings have had only one test against measurement (Sakano et al., arXiv:1205.3005)."}, "notes": ["The bands, and so the gap, were made self-consistent with spin–orbit coupling, with no atom moved.", "The crystal has an inversion, which with time reversal keeps every level twofold, so no band's spins are split.", "Coordinates of k are in the reciprocal axes of the conventional cell.", "The remaining notes are on the crystal's structure and ground state.", "In a crystal of molecules, the gap in r²SCAN+rVV10 was typically 35 to 45% narrower than by G₀W₀ in our tests."], "values": {"r²SCAN_gap_without_the_coupling_eV": 4.92, "r²SCAN_gap_with_the_coupling_eV": 4.91, "valence_top_at": "zone-boundary point k = (0.5, 0, 0)", "conduction_bottom_at": "Γ", "valence_spin_splitting_meV": 0, "valence_spin_splitting_coefficient_α_eV_Å": 0, "conduction_spin_splitting_meV": 0, "conduction_spin_splitting_coefficient_α_eV_Å": 0}, "structure": {"cell": {"a": 4.956, "b": 9.836, "c": 9.531}, "sites": [["B", "4d", 0.0982, 0.0126, 0.25], ["N", "4c", 0.4727, 0.25, 0], ["F", "4d", 0.1841, 0.5052, 0.25], ["F", "4d", 0.1738, 0.1507, 0.25], ["F", "8e", 0.1997, 0.5507, 0.6296], ["F", "8e", 0.3193, 0.1588, 0.5612], ["F", "8e", 0.3738, 0.6896, 0.0939]], "relaxed_in": "r²SCAN+rVV10", "starting_structure": "a calculated one from the Materials Project"}, "ground_state": {"method": "r²SCAN+rVV10", "program": "dft", "energy_above_hull_meV_per_atom": 0, "magnetic_order": "none"}, "notes_on_the_results": {"notes": ["Without the coupling, neither edge is a threefold level that lies clear of the other bands, so no split-off energy is given."]}, "run_times": {"this_property": ["r²SCAN single point (40 atoms, 24 k-points): 16 s on 4 vCPUs (Intel Xeon).", "r²SCAN single point (40 atoms, 90 k-points): 16 s on 16 vCPUs (Intel Xeon).", "r²SCAN single point with band energies, 2 runs (40 atoms, 24 k-points): 9 s (bands at 8 k-points) and 13 s (bands at 59 k-points) on 16 vCPUs (Intel Xeon).", "r²SCAN+SOC single point with band energies (40 atoms, 24 k-points, with a search for the band edges over many further k-points): 36 s on 16 vCPUs (Intel Xeon).", "Together these used 21 vCPU-minutes."]}}